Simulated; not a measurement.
{"formula": "NbO2", "space_group": "I4_1/a", "property": "a dopant's or impurity's charge states, levels and formation energy", "of": {"defect": "interstitial W"}, "series": ["Guests between the atoms in NbO2 (I4_1/a)", "W between the atoms in different crystals"], "results": {"r²SCAN": {"method": {"name": "r²SCAN supercell at one k-point, searched from several starting structures in PBEsol, corrected for its size, and set against HSE06's band edges", "program": "VASP 6.6.1 for the supercells and the alignment of the band edges, and our DFT code for the host's permittivities, gap in HSE06 and competing phases, with our own scripts for the search, the relaxations and the size correction", "known_error": "As it's run here, against 10 measured levels of interstitials (all in Si or Ge), this method was 0.08 eV off on average, or 7% of the gap (18% at worst), where guessing mid-gap is 27% off. Any that it didn't find in the gap (2) count as at its edge. That passed our mark. As it's run here, against 33 measured levels of 4d and 5d metals on a site (21 in Si or Ge), this method was 0.18 eV off on average, or 14% of the gap (35% at worst), and mostly too high, where guessing mid-gap is 26% off. Any that it didn't find in the gap (5) count as at its edge. That passed our mark. The tests of the method as it's run here weren't blind: the calculation, and our rules for which values count, were refined after results on those cases had been seen, though nothing was fitted to them. Formation energies were checked only for 8 interstitial 3d metals in Si, and were 0.43 eV (16%) from measured ones on average, and mostly too low.", "formation_energies": "They are VASP's, and aren't shifted to our DFT code's, since no repeat in that code gave one. Only one of the host's elements is set by our DFT code's formation energy of the host. VASP's PAW files here are lighter, and on 247 binary compounds such files' formation energies differed from our DFT code's by 2% on average, but by up to 0.6 eV an ion in oxides."}, "values": {"stable_charges": null, "transition_levels": null, "formation_energy_with_fermi_level_at_valence_band_top_eV": null, "formation_energy_with_fermi_level_in_mid_gap_eV": null}}, "HSE06": {"method": {"name": "HSE06 supercell at one k-point, with the atoms relaxed from where r²SCAN left them after a search in PBEsol, and also from where the other hybrid did, and corrected for its size", "program": "Our DFT code, after the semilocal runs in VASP 6.6.1, with our own scripts for the search, the relaxations and the size correction", "known_error": "As it's run here, against 9 measured levels of interstitials (all in Si or Ge), this method was 0.13 eV off on average, or 12% of the gap (28% at worst), where guessing mid-gap is 26% off. Any that it didn't find in the gap (2) count as at its edge. That missed our pass mark, since it lacked over a fifth of the levels. It gave no value for 1 more. As it's run here, against 33 measured levels of 4d and 5d metals on a site (21 in Si or Ge), this method was 0.12 eV off on average, or 10% of the gap (32% at worst), and mostly too high, where guessing mid-gap is 26% off. Any that it didn't find in the gap (6) count as at its edge. That passed our mark. The tests of the method as it's run here weren't blind: the calculation, and our rules for which values count, were refined after results on those cases had been seen, though nothing was fitted to them."}, "values": {"stable_charges": null, "transition_levels": null}}, "DD-RSH-CAM": {"method": {"name": "DD-RSH-CAM supercell at one k-point, with the atoms relaxed from where r²SCAN left them after a search in PBEsol, and also from where the other hybrid did, and corrected for its size", "program": "Our DFT code, after the semilocal runs in VASP 6.6.1, with our own scripts for the search, the relaxations and the size correction", "known_error": "As it's run here, against 9 measured levels of interstitials (all in Si or Ge), this method was 0.23 eV off on average, or 20% of the gap (54% at worst), and mostly too high, where guessing mid-gap is 26% off. Any that it didn't find in the gap (2) count as at its edge. That missed our pass mark, since it lacked over a fifth of the levels. It gave no value for 1 more. As it's run here, against 31 measured levels of 4d and 5d metals on a site (21 in Si or Ge), this method was 0.17 eV off on average, or 13% of the gap (32% at worst), and mostly too high, where guessing mid-gap is 25% off. Any that it didn't find in the gap (6) count as at its edge. That passed our mark. It gave no value for 2 more. The tests of the method as it's run here weren't blind: the calculation, and our rules for which values count, were refined after results on those cases had been seen, though nothing was fitted to them."}, "values": {"stable_charges": null, "transition_levels": null}}}, "explaining_quantities": {"about": "These are for the first supercell, and the charges that came out stable, except those whose energy is only an estimate. Each functional relaxes from the last one's structure, and stops once it's predicted to gain under 8 meV more (16 in r²SCAN, after its first step), so distances may be a few hundredths of an Å off its own minimum, or still the last one's. One k-point can split bonds that should be equal, by as much as 6% for a soft centre in a narrow gap, and so a splitting of that size doesn't show a real distortion. A guest's move off its site may be false too. Orbitals are Kohn–Sham ones at the supercell's one k-point, which misses the band edges, and count from that functional's own valence-band top with no correction for the cell's charge, so they aren't transition levels. The nearest atoms needn't all be bonded.", "host_band_edges_on_r²SCAN's_structure_with_the_mean_potentials_aligned": {"r²SCAN": {"valence_band_top_eV": 0.0, "conduction_band_bottom_eV": 0.7}, "HSE06": {"valence_band_top_eV": -0.5, "conduction_band_bottom_eV": 1.0}}, "r²SCAN": {"moments_and_shares": "within VASP's atomic spheres", "by_charge": {"+4": {"is_settled": false, "nearest_atoms_Å": {"O": [2.1, 2.1, 2.1, 2.1, 2.1, 2.11]}, "largest_move_of_a_host_atom_Å": 0.55, "the_cell's_moment_μB": 0, "highest_filled_orbital": {"eV": 0.26, "percent_on_the_guest": 0}, "lowest_empty_orbital": {"eV": 0.68, "percent_on_the_guest": 1}}, "+2": {"is_settled": false, "nearest_atoms_Å": {"O": [2.1, 2.1, 2.1, 2.1, 2.11, 2.11]}, "largest_move_of_a_host_atom_Å": 0.51, "the_cell's_moment_μB": 0, "highest_filled_orbital": {"eV": 0.16, "percent_on_the_guest": 0}, "lowest_empty_orbital": {"eV": 0.63, "percent_on_the_guest": 1}}, "0": {"is_settled": false, "nearest_atoms_Å": {"O": [2.1, 2.1, 2.1, 2.1, 2.11, 2.11]}, "largest_move_of_a_host_atom_Å": 0.52, "the_cell's_moment_μB": 0, "highest_filled_orbital": {"eV": 0.62, "percent_on_the_guest": 1}, "lowest_empty_orbital": {"eV": 0.81, "percent_on_the_guest": 6}}}}, "HSE06": {"moments_and_shares": "Hirshfeld's and Voronoi's, in our DFT code", "by_charge": {"+4": {"is_settled": false, "nearest_atoms_Å": {"O": [2.09, 2.09, 2.1, 2.1, 2.1, 2.1]}, "largest_move_of_a_host_atom_Å": 0.57, "the_cell's_moment_μB": 0, "highest_filled_orbital": {"eV": 0.37, "percent_on_the_guest": 0}, "lowest_empty_orbital": {"eV": 1.45, "percent_on_the_guest": 1}}, "+2": {"is_settled": false, "nearest_atoms_Å": {"O": [2.09, 2.09, 2.1, 2.1, 2.1, 2.1]}, "largest_move_of_a_host_atom_Å": 0.53, "the_cell's_moment_μB": 0, "highest_filled_orbital": {"eV": 0.29, "percent_on_the_guest": 0}, "lowest_empty_orbital": {"percent_on_the_guest": 2}}, "0": {"is_settled": false, "nearest_atoms_Å": {"O": [2.09, 2.09, 2.09, 2.09, 2.09, 2.09]}, "largest_move_of_a_host_atom_Å": 0.54, "the_cell's_moment_μB": 0, "highest_filled_orbital": {"eV": 0.94, "percent_on_the_guest": 2}, "lowest_empty_orbital": {"eV": 1.67, "percent_on_the_guest": 6}}}}, "DD-RSH-CAM": {"moments_and_shares": "Hirshfeld's and Voronoi's, in our DFT code", "by_charge": {"+4": {"is_settled": false, "nearest_atoms_Å": {"O": [2.08, 2.08, 2.09, 2.09, 2.09, 2.09]}, "largest_move_of_a_host_atom_Å": 0.56, "the_cell's_moment_μB": 0, "highest_filled_orbital": {"eV": 0.37, "percent_on_the_guest": 0}, "lowest_empty_orbital": {"eV": 1.5, "percent_on_the_guest": 1}}, "+2": {"is_settled": false, "nearest_atoms_Å": {"O": [2.08, 2.08, 2.09, 2.09, 2.09, 2.09]}, "largest_move_of_a_host_atom_Å": 0.53, "the_cell's_moment_μB": 0, "highest_filled_orbital": {"eV": 0.29, "percent_on_the_guest": 0}, "lowest_empty_orbital": {"eV": 1.42, "percent_on_the_guest": 2}}, "0": {"is_settled": false, "nearest_atoms_Å": {"O": [2.08, 2.08, 2.08, 2.08, 2.09, 2.09]}, "largest_move_of_a_host_atom_Å": 0.54, "the_cell's_moment_μB": 0, "highest_filled_orbital": {"eV": 0.78, "percent_on_the_guest": 2}, "lowest_empty_orbital": {"eV": 1.71, "percent_on_the_guest": 2}}}}}, "structure": {"host": {"relaxed_in": "r²SCAN", "relaxed_by": "our DFT code", "origin_choice": 2, "cell": {"a": 13.726, "c": 5.99}, "sites": [["Nb", "16f", 0.114, 0.1244, 0.4736], ["Nb", "16f", 0.1251, 0.3845, 0.2206], ["O", "16f", 0.0127, 0.3742, 0.9898], ["O", "16f", 0.0259, 0.3757, 0.5032], ["O", "16f", 0.1251, 0.0129, 0.2573], ["O", "16f", 0.125, 0.0239, 0.7486]], "starting_structure": "a measured one from the Crystallography Open Database"}, "defect_in_r²SCAN": {"supercell_vectors_Å": [[-6.863, -6.863, -2.995], [-6.863, 6.863, -2.995], [0.0, 0.0, -11.981]], "the_16_nearest_atoms_from_the_guest_by_charge_Å": {"+4, not settled": [["O", -0.14, 2.09, -0.03], ["O", -1.51, -0.48, 1.37], ["O", -1.49, -0.49, -1.4], ["O", 1.54, 0.45, -1.36], ["O", 0.16, -2.1, 0.02], ["O", 1.51, 0.49, 1.4], ["Nb", -1.67, 1.6, 1.37], ["Nb", 1.68, -1.6, 1.4], ["Nb", -1.67, 1.6, -1.41], ["Nb", 1.69, -1.63, -1.36], ["Nb", -1.97, -2.2, -0.02], ["Nb", 1.98, 2.2, 0.03], ["O", -0.34, 1.7, 2.96], ["O", 0.37, -1.76, -2.95], ["O", -0.31, 1.69, -3.0], ["O", 0.33, -1.72, 3.0]], "+2, not settled": [["O", -0.14, 2.09, 0.0], ["O", 0.14, -2.09, 0.0], ["O", 1.53, 0.48, -1.36], ["O", -1.53, -0.48, 1.36], ["O", 1.5, 0.47, 1.4], ["O", -1.5, -0.47, -1.4], ["Nb", 1.65, -1.62, 1.39], ["Nb", -1.65, 1.62, -1.39], ["Nb", -1.68, 1.61, 1.38], ["Nb", 1.68, -1.61, -1.38], ["Nb", -1.98, -2.19, -0.03], ["Nb", 1.98, 2.19, 0.03], ["O", -0.35, 1.69, 2.97], ["O", 0.35, -1.69, -2.97], ["O", -0.32, 1.7, -3.0], ["O", 0.32, -1.7, 3.0]], "0, not settled": [["O", -0.12, 2.1, -0.03], ["O", 0.12, -2.1, 0.03], ["O", 1.52, 0.47, -1.38], ["O", -1.52, -0.47, 1.38], ["O", 1.49, 0.5, 1.4], ["O", -1.49, -0.5, -1.4], ["Nb", 1.67, -1.61, 1.39], ["Nb", -1.67, 1.61, -1.39], ["Nb", 1.7, -1.64, -1.34], ["Nb", -1.7, 1.64, 1.33], ["Nb", -1.96, -2.2, -0.02], ["Nb", 1.96, 2.2, 0.02], ["O", 0.36, -1.71, -2.95], ["O", -0.36, 1.71, 2.95], ["O", 0.33, -1.72, 3.01], ["O", -0.33, 1.72, -3.01]]}}}, "notes": {"on all the methods": ["Charges from +4 to 0 were calculated, in a supercell of 96 atoms whose images lie 10.2 Å apart. There, at one mean-value k-point, away from Γ, VASP relaxed 64 defect structures with PBEsol, and then, with r²SCAN, the best at each charge that the defect held. A relaxation stops, often at its first step in the second functional, once it is predicted to gain under 4 meV more in the first or 8 meV in the second (16 after its first step), and that gain is counted. One that runs out of steps may have up to 50 meV left. The size correction (after Kumagai and Oba) uses a static permittivity of 22 to 36 by axis.", "Only its likeliest places were calculated, so a lower one may have been missed.", "A guest that takes a host atom's site, and leaves that atom between the others, can count as this defect too, but the search often misses such forms. The values aren't compared with those of the two as separate defects, which may cost less.", "Only the nearest neighbours are listed, so longer bonds may be left out.", "Every value leaves out spin–orbit coupling, which in r²SCAN hardly changes the host's gap. It is strong in the 5d shell of W, so any level or spin that involves that shell is less sure.", "The host was relaxed with its symmetry kept. On a coarser k-mesh that both codes took, VASP's gap with the supercell's PAW files differs from our DFT code's in HSE06 by −0.031 eV (−2.1%).", "DD-RSH-CAM's share of exact exchange comes from the electronic permittivity in r²SCAN, and wasn't made self-consistent.", "The search can miss a lower structure. In the quickest 59 settled defects of a random sample, twelve further random starting structures at each charge that they held lowered the least energy at some Fermi level by over 0.1 eV in 8, in r²SCAN's first supercell, and by up to 1.3 eV (26% of that gap). This record's search had no such random structures.", "These energies are the first supercell's alone, at one k-point. ", "To scale any error here, 0.1 eV is 6.7% of this crystal's gap in HSE06. The tests and other runs of ours that the methods' notes cite mostly used earlier builds of the programs."], "on r²SCAN": ["The band edges are HSE06's, by our DFT code, 1.5 eV apart, with the top placed by VASP. Aligned by the mean electrostatic potential, HSE06's valence-band top lies 0.50 eV below r²SCAN's, and its conduction-band bottom 0.31 eV above r²SCAN's, whose gap is 0.70 eV with the supercell's settings. Unless it is said below, a deep level stays put while those edges move, so its depth changes by that edge's shift.", "The defect's levels aren't settled, since the perfect crystal itself gains by the distortion that the defect sets off.", "What follows is what came out all the same, and none of it is settled. Started from the distortion around one of the defect's states, the perfect supercell falls by 0.73 eV in PBEsol, and each state's energy may hold a gain of that kind. As the Fermi level rises through the gap, the defect's charge goes from +4 to +2, then 0. (+4/+2) isn't settled: at a charge of +3, no sure result came of the search for a distortion that traps its electron. Whatever that state's energy, the charges +4 and +2 cross 0.80 eV above the valence-band top and 0.70 eV below the conduction-band bottom. The charge of +2 may not be stable at all, since the state at a charge of +3 may lie lower. (+2/0) isn't settled: at a charge of +1, its electron might trap itself in so polar a crystal, and no distortion that would trap it was calculated. The charge of 0 may not be stable at all, since the state at a charge of +1 may lie lower. At a charge of 0 the electron has a wide orbital made of the band's own states, so that electron's energy is counted from the conduction-band bottom, and moves with it from r²SCAN to HSE06.", "At a charge of +4, it has 6 O at 2.10 Å. At a charge of +2, it has 6 O at 2.10 Å. At a charge of 0, it has 6 O at 2.10 Å.", "Where the energy is below zero, the defect would form until it had moved the Fermi level.", "Where W has a partly filled d or f shell, its levels are less sure, since r²SCAN misplaces such a shell. No run was made at a negative charge, since the search stops where PBEsol shows no level of the defect's own for more electrons, so such a state isn't ruled out. No sure result came of the search for a distortion that traps an electron at a charge of +4, so a lower state at a charge of +3 may have been missed.", "These further numbers aren't settled. States at a charge of +3 and +1 aren't counted, since a carrier might trap itself more deeply. If they are counted, then by r²SCAN's own states, at +4, +3, +2, +1 and 0, the metastable (+4/+3) lies 0.67 eV below the conduction-band bottom, and (+2/+1) lies 0.60 eV below the conduction-band bottom.", "The chemical potentials rest on energies at 0 K in r²SCAN, by our DFT code, of the elements, the host and any competing phases, each relaxed within its symmetry and searched for lower magnetic states in small cells. Those phases were picked from lists of known and predicted crystals by earlier calculations and learned potentials' estimates, so one may have been missed. Unmeasured cells that seem to be only the host with a little of the guest weren't counted."], "on HSE06": ["The defect's levels aren't settled, since the perfect crystal itself gains by the distortion that the defect sets off. What follows is what came out all the same, and none of it is settled. Started from the distortion around one of the defect's states, the perfect supercell falls by 0.73 eV in PBEsol, and each state's energy may hold a gain of that kind.", "Our DFT code then relaxed the perfect cell and six of the defect's structures in HSE06, on the same lattice. The perfect cell's atoms moved by up to 0.03 Å, which gained 0.30 eV, and the defect's structures were given the same moves beforehand. The valence-band top and the gap of 1.50 eV are HSE06's by our DFT code for the crystal's own cell, whose atoms were relaxed likewise, but on a k-mesh and with its symmetry kept. That hardly changed the gap.", "At each structure's end our DFT code searched for a lower electronic state, with the net spin free. The atoms were held in that search, so it can miss a state that is lower only once they have moved. For the states that count it found none more than 0.03 eV lower.", "At a charge of 0 the defect was also relaxed from the structure and spin that it has in DD-RSH-CAM, which gave no clearly lower state that it holds tightly.", "As the Fermi level rises through the gap, the defect's charge goes from +4 to +2, then 0. (+4/+2) isn't settled: at a charge of +3, no sure result came of the search for a distortion that traps its electron. Whatever that state's energy, the charges +4 and +2 cross 0.89 eV above the valence-band top and 0.61 eV below the conduction-band bottom. The charge of +2 may not be stable at all, since the state at a charge of +3 may lie lower. (+2/0) isn't settled: at a charge of +1, its electron might trap itself in so polar a crystal, and no distortion that would trap it was calculated. Whatever that state's energy, the charges +2 and 0 cross 1.04 eV above the valence-band top and 0.46 eV below the conduction-band bottom. The charge of 0 may not be stable at all, since the state at a charge of +1 may lie lower.", "Counting from the valence-band top, the study from r²SCAN's energies, in the same gap, has (+4/+2) unsettled at 0.80 eV; (+2/0) unsettled at 1.33 eV.", "At a charge of +4, it has 6 O at 2.09 Å. At a charge of +2, it has 6 O at 2.09 Å. At a charge of 0, it has 6 O at 2.09 Å.", "The defect's own relaxation in HSE06 gained 0.90 eV at +4, 0.79 eV at +2 and 0.92 eV at 0.", "Where W has a partly filled d or f shell, its levels are less sure, since its starting structures and spins come from semilocal functionals, and a hybrid too can misplace such a shell. No run was made at a negative charge, since the search stops where PBEsol shows no level of the defect's own for more electrons, so such a state isn't ruled out. No sure result came of the search for a distortion that traps an electron at a charge of +4, so a lower state at a charge of +3 may have been missed.", "These further numbers aren't settled. States at a charge of +3 and +1 aren't counted, since a carrier is held only weakly or loosely, and a distortion that wasn't calculated might trap it. If they are counted, then by HSE06's own states, at +4, +3, +2, +1 and 0, the metastable (+2/+1) lies 0.66 eV below the conduction-band bottom, (+4/+1) lies 0.62 eV below the conduction-band bottom, the metastable (+4/+3) lies 0.57 eV below the conduction-band bottom, (+1/0) lies 0.27 eV below the conduction-band bottom and the uncounted state at a charge of +3 misses being stable by 0.05 eV."], "on DD-RSH-CAM": ["The defect's levels aren't settled, since the perfect crystal itself gains by the distortion that the defect sets off. What follows is what came out all the same, and none of it is settled. Started from the distortion around one of the defect's states, the perfect supercell falls by 0.73 eV in PBEsol, and each state's energy may hold a gain of that kind.", "Our DFT code then relaxed the perfect cell and six of the defect's structures in DD-RSH-CAM, on the same lattice. The perfect cell's atoms moved by up to 0.04 Å, which gained 0.40 eV, and the defect's structures were given the same moves beforehand. The valence-band top and the gap of 1.53 eV are DD-RSH-CAM's by our DFT code for the crystal's own cell, whose atoms were relaxed likewise, but on a k-mesh and with its symmetry kept. That narrowed the gap by 0.02 eV. DD-RSH-CAM's share of exact exchange falls from 100% at short range to 10% at long range, which is the inverse of the crystal's electronic permittivity, and is half way between at 0.3 Å. Where a band edge is made of d levels whose shell isn't full, DD-RSH-CAM's gap can be far too wide: by 1 to 3 eV in the monoxides from MnO to NiO (Liu et al., 2020, J. Phys.: Condens. Matter 32, 015502). In our tests it is 0.7 eV too wide in TiO₂, whose shell is empty, and in LiCoO₂, whose cobalt has no moment, it is 6.5 eV where HSE06 gives 4.2.", "At each structure's end our DFT code searched for a lower electronic state, with the net spin free. The atoms were held in that search, so it can miss a state that is lower only once they have moved. At a charge of 0 the state that counts is that search's, with opposed moments and no net spin, and lies 0.05 eV below the state with no net spin from which the search began, which is part of its gain on relaxing.", "At a charge of 0 the defect was also relaxed from the structure and spin that it has in HSE06, which gave no clearly lower state that it holds tightly.", "As the Fermi level rises through the gap, the defect's charge goes from +4 to +2, then 0. (+4/+2) isn't settled: at a charge of +3, no sure result came of the search for a distortion that traps its electron. Whatever that state's energy, the charges +4 and +2 cross 0.91 eV above the valence-band top and 0.62 eV below the conduction-band bottom. The charge of +2 may not be stable at all, since the state at a charge of +3 may lie lower. (+2/0) isn't settled: at a charge of +1, its electron might trap itself in so polar a crystal, and no distortion that would trap it was calculated. Whatever that state's energy, the charges +2 and 0 cross 1.02 eV above the valence-band top and 0.51 eV below the conduction-band bottom. The charge of 0 may not be stable at all, since the state at a charge of +1 may lie lower.", "Counting from the valence-band top, the study from r²SCAN's energies, in HSE06's gap of 1.5 eV, has (+4/+2) unsettled at 0.80 eV; (+2/0) unsettled at 1.33 eV.", "At a charge of +4, it has 6 O at 2.09 Å. At a charge of +2, it has 6 O at 2.09 Å. At a charge of 0, it has 6 O at 2.08 Å.", "The defect's own relaxation in DD-RSH-CAM gained 1.06 eV at +4, 0.96 eV at +2 and 1.13 eV at 0.", "Where W has a partly filled d or f shell, its levels are less sure, since its starting structures and spins come from semilocal functionals, and a hybrid too can misplace such a shell. No run was made at a negative charge, since the search stops where PBEsol shows no level of the defect's own for more electrons, so such a state isn't ruled out. No sure result came of the search for a distortion that traps an electron at a charge of +4, so a lower state at a charge of +3 may have been missed.", "These further numbers aren't settled. States at a charge of +3 and +1 aren't counted, since a carrier is held only weakly or loosely, and a distortion that wasn't calculated might trap it. If they are counted, then by DD-RSH-CAM's own states, at +4, +3, +2, +1 and 0, the metastable (+2/+1) lies 0.68 eV below the conduction-band bottom, (+4/+1) lies 0.64 eV below the conduction-band bottom, the metastable (+4/+3) lies 0.62 eV below the conduction-band bottom, (+1/0) lies 0.34 eV below the conduction-band bottom and the uncounted state at a charge of +3 misses being stable by 0.02 eV."]}, "run_times": ["HSE06 single point, with a search for lower states, in our DFT code (96 atoms): 24 s on one H100.", "HSE06 relaxation, with a search for lower states, in our DFT code (96 atoms): 22 s on one H200.", "HSE06 band edges of the host in our DFT code (48 atoms): 78 s on 16 vCPUs (AMD EPYC).", "HSE06 relaxation of the host's own cell in our DFT code (48 atoms): 531 s on 8 vCPUs (AMD EPYC).", "HSE06 band edges of the host in our DFT code (48 atoms): 174 s on 8 vCPUs (AMD EPYC).", "HSE06 relaxation, with a search for lower states, in our DFT code, 7 runs (96 to 97 atoms): 3,069 to 16,428 s each on 8 vCPUs (AMD EPYC, Intel Xeon).", "DD-RSH-CAM single point, with a search for lower states, in our DFT code (96 atoms): 1,135 s on 8 vCPUs (AMD EPYC).", "DD-RSH-CAM relaxation, with a search for lower states, in our DFT code, 8 runs (96 to 97 atoms): 818 to 16,911 s each on 8 vCPUs (AMD EPYC, Intel Xeon).", "DD-RSH-CAM band edges of the host in our DFT code (48 atoms): 197 s on 16 vCPUs (AMD EPYC).", "DD-RSH-CAM relaxation of the host's own cell in our DFT code (48 atoms): 778 s on 8 vCPUs (AMD EPYC).", "DD-RSH-CAM band edges of the host in our DFT code (48 atoms): 281 s on 8 vCPUs (AMD EPYC)."]}